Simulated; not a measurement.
{"formula": "CdS", "space_group": "F-43m", "property": "point defect", "of": {"defect": "N on S's site"}, "method": {"name": "HSE06 supercell at one k-point, with the atoms relaxed from where r²SCAN left them after a search in PBEsol, and corrected for its size, with r²SCAN's changes of energy in a larger supercell of 128 atoms", "program": "VASP 6.6.1, with our DFT code for the band gap and the permittivities, and pydefect 0.10.1 for the correction", "known_error": "Only two deep acceptors' levels were checked, which were 0.06 and 0.13 eV deeper than measured; those tests had no larger supercell and no relaxation in the hybrid."}, "notes": ["Each charge's spin was chosen in PBEsol, at a k-point that splits degenerate levels, so a higher one may be the true one. Only the nearest neighbours are listed, so longer bonds may be left out.", "The remaining notes are on the crystal's structure and ground state.", "The gap in r²SCAN is typically 20 to 30% too narrow, by our tests."], "caution": "Some of these results are doubtful; see the notes after them.", "structure": {"cell": {"a": 5.878}, "sites": [["Cd", "4a", 0, 0, 0], ["S", "4c", 0.25, 0.25, 0.25]], "relaxed_in": "r²SCAN", "starting_structure": "a measured one from the Crystallography Open Database"}, "values": {"host_band_gap_eV": 2.11, "stable_charges": null, "transition_levels": [{"charges": "+3/+2", "above_valence_band_eV": 0.27, "below_conduction_band_eV": 1.84}, {"charges": "+2/0", "above_valence_band_eV": null, "below_conduction_band_eV": null}, {"charges": "0/-1", "above_valence_band_eV": 0.65, "below_conduction_band_eV": 1.46}], "capture_of_a_carrier": {"charge_before": 0, "captures": "electron", "zero_phonon_line_eV": 1.46, "relaxation_energy_eV": 0.59, "mean_phonon_energy_meV": 26, "huang_rhys_factor": 22.8, "classical_barrier_to_nonradiative_capture_eV": 0.32, "emission_peak_if_radiative_eV": 0.87, "emission_width_at_300_K_eV": 0.43}}, "ground_state": {"method": "r²SCAN", "program": "our DFT code", "energy_above_hull_meV_per_atom": 0, "magnetic_order": "none"}, "notes_on_the_results": {"notes": ["Charges from +3 to −1 were calculated, in a supercell of 54 atoms whose images lie 12.5 Å apart. There, at one mean-value k-point, away from Γ, VASP relaxed 18 defect structures with PBEsol, and then, with r²SCAN, the best at each charge that the defect held. A relaxation stops, often at its first step in the second functional, once it is predicted to gain under 4 meV more in the first or 8 meV in the second, and that gain is counted. One that runs out of steps may have up to 50 meV left. The size correction (after Kumagai and Oba) uses a static permittivity of 9.1.", "VASP then relaxed the perfect cell and six of the defect's structures in HSE06, on the same lattice. The perfect cell's atoms hardly moved. The valence-band top is the perfect cell's highest level, moved by r²SCAN's step from its k-point to the true top, and the gap of 2.1 eV is HSE06's by our DFT code.", "The study in r²SCAN has these doubts. The closed shell at a charge of +1 came out unstable beside a stable open one, from whose structure it wasn't started. So a lower form or spin of it may have been missed, and its energy and levels aren't settled. The hybrid started only from its structures, so a level beside a charge of +1 isn't settled here either.", "With r²SCAN, VASP also relaxed the states that are stable or nearly so in a larger supercell, of 128 atoms whose images lie 16.6 Å apart, and corrected them likewise. That changed their energies by −0.09 eV at +3, −0.05 eV at +2, −0.08 eV at +1, 0.00 eV at 0 and −0.04 eV at −1. HSE06 wasn't run in that cell, and its energies at those charges are given the same changes.", "As the Fermi level rises through the gap, the defect's charge seems to go from +3 to +2, then 0, then −1. (+3/+2) lies 0.27 eV above the valence-band top and 1.84 eV below the conduction-band bottom. (+2/0) isn't settled, and came out 0.64 eV above the valence-band top and 1.47 eV below the conduction-band bottom. It takes more than one electron at once (negative U), and there the charge +1 lies 0.16 eV higher. (0/−1) lies 0.65 eV above the valence-band top and 1.46 eV below the conduction-band bottom.", "Counting from the valence-band top, the study from r²SCAN's energies, in the same gap, has (+3/+2) at 0.18 eV; (+2/0) at 0.39 eV; (0/−1) at 0.67 eV. Not all of that study's levels are settled.", "At a charge of −1, it has 4 Cd at 2.18 Å, where S had 4 Cd at 2.55 Å. At a charge of 0, with one unpaired electron and 74% of the atoms' spin on one N, it has 4 Cd at 2.24 to 2.37 Å, where S had 4 Cd at 2.55 Å. At a charge of +2, with one unpaired electron and 79% of the atoms' spin on one N, it has 1 S at 1.66 Å and 2 Cd at 2.30 Å, where S had 4 Cd at 2.55 Å, and lies 1.3 Å off the site, and one S atom has moved 1.5 Å towards the defect's site. At a charge of +3, with two unpaired electrons and 87% of the atoms' spin on one N and one S, it has 1 S at 1.56 Å and 2 Cd at 2.41 Å, where S had 4 Cd at 2.55 Å, and lies 1.0 Å off the site, and one S atom has moved 1.9 Å towards the defect's site.", "At a charge of +1 it can rearrange, but the best such structure that was found misses being stable by 0.16 eV where it comes nearest: it has 1 S at 1.80 Å and 3 Cd at 2.27 Å, where S had 4 Cd at 2.55 Å, and lies 1.2 Å off the site, and one S atom has moved 1.2 Å towards the defect's site.", "The defect's own relaxation in HSE06 gained 0.02 eV at +3, 0.01 eV at +2, 0.01 eV at +1, 0.04 eV at 0 and 0.00 eV at −1.", "At a charge of 0 the defect can capture an electron from the conduction-band bottom, which frees 1.46 eV. The atoms then move, by 3.5 amu^½ Å in mass-weighted distance, and give 0.59 eV to phonons, so the emission peaks at 0.87 eV. Of that relaxation, 0.14 eV is the correction for the cell's size, mostly for the ions' polarisation beyond it. The motion and its forces are only those within the cell. By the forces that set off that motion, the phonons' mean energy is 26 meV, and so the Huang–Rhys factor is 23. That makes the band 0.29 eV wide at half its height in the cold, and 0.43 eV at 300 K. The two states' parabolas cross 0.32 eV up, which is the classical barrier to capture without light. Any error in HSE06's gap passes into these energies. Stiff modes rule the phonons' mean energy, so the Huang–Rhys factor is a lower bound. In our one test, HSE06 put the emission of C in GaN 0.6 eV too low.", "That near the valence-band top, and at so high a charge, (+3/+2) may not lie in the gap at all, given the error of the correction for the cell's size.", "Another form of this crystal is 3 meV per atom lower, so this one may be unstable to a distortion that this supercell can't hold."]}, "run_times": {"this_property": ["Our DFT code, r²SCAN single point (2 atoms, 6×6×6 k-mesh): 3 s on 4 vCPUs (AMD EPYC).", "Our DFT code, HSE06 single point (2 atoms, 6×6×6 k-mesh): 4 s on 16 vCPUs (AMD EPYC).", "Our DFT code, r²SCAN single point with band energies (2 atoms, 7×7×7 k-mesh, bands at 4 k-points): 4 s on 4 vCPUs (AMD EPYC).", "Our DFT code, r²SCAN DFPT Γ-point phonons, permittivity and Born charges with their ground state (2 atoms, 7×7×7 k-mesh, 9×9×9 k-mesh for the density and further k-points of its own for the field's response): 11 s on 4 vCPUs (AMD EPYC).", "pydefect, finite-size charge corrections, 34 runs: 2 to 3 s each on 4 vCPUs, summing to 76 s.", "Its runs, timed or not, include those on the perfect crystal, and the semilocal search for the defect's structures."]}}